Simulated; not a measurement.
{"formula": "Sc6CP2Se3", "space_group": "C2/m", "property": "surface energy and work function", "of": {"face": "(0 0 1)", "terminations": ["half a plane of P, with Sc at 0.72 Å beneath it as cut", "half a plane of P, with Sc at 0.89 Å beneath it as cut"]}, "method": {"name": "r²SCAN on a slab", "program": "dft", "known_error": "In our r²SCAN tests, work functions were 0.2 eV too low on average and up to 0.7 (37 faces of 16 crystals), and five elements' mean surface energies within 21% of measurement; compounds' are untested."}, "notes": ["The surface stress is rough: in our test on one face of a metal, it went from 0.8 to 1.9 N/m with the mesh and the thickness.", "The cut leaves half of one plane on each side, and a face that ends in a whole plane can have very different values.", "The cut breaks 13.2 Sc–Se (2.72 to 2.88 Å), 9.9 Sc–P (2.59 to 2.64 Å) and 3.3 Sc–Sc (3.63 Å) bonds per nm², for the two new faces together.", "The slab's two sides differ, so its energy and stress are their means, and any pair of numbers is in the order of the terminations.", "The slab is bare and stoichiometric. A learned potential (PET-OMat) chose its cut and starting positions, from which r²SCAN relaxed it, with its middle held. A reconstruction may have been missed, and no other thickness was tried."], "structure": {"cell": {"a": 16.459, "b": 3.688, "c": 7.584, "beta": 104.47}, "sites": [["Sc", "4i", 0.1446, 0, 0.0816], ["Sc", "4i", 0.1686, 0, 0.5711], ["Sc", "4i", 0.498, 0, 0.7913], ["C", "2a", 0, 0, 0], ["P", "4i", 0.3343, 0, 0.6694], ["Se", "2c", 0, 0, 0.5], ["Se", "4i", 0.3308, 0, 0.1641]], "relaxed_in": "r²SCAN", "starting_structure": "a calculated one from the Alexandria database", "slab": {"atoms": 48, "thickness_A": 14.7, "surface_cell": {"a": 7.38, "b": 8.43, "gamma": 77.4}}}, "values": {"mean_surface_energy_J_per_m2": 1.48, "work_function_eV": [3.86, 4.42], "mean_tensile_surface_stress_averaged_over_directions_N_per_m": 1.0, "outer_atoms_move_out_from_slab_middle_A": [{"P": 0.03}, {"P": -0.03}]}, "ground_state": {"method": "r²SCAN", "program": "dft", "energy_above_hull_meV_per_atom": 19, "magnetic_order": "none"}, "notes_on_the_results": {"notes": ["Another cut of this face gives 1.6 J/m², as the mean of its two sides."]}, "run_times": {"this_property": ["The learned potential PET-OMat, first guess at the structure, which DFT may not use (12 atoms): 8 s on 4 vCPUs (AMD EPYC).", "The learned potential PET-OMat, screening and relaxations of candidate slabs, 3 runs (at most 112 atoms): from 50 s (1 face) to 4.3 min (16 faces) on 16 vCPUs, summing to 6.0 min.", "r²SCAN relaxation in a fixed cell, 4 runs (cell with vacuum): from 36 s (24 atoms, 50 k-points, 5 steps) to 2.3 min (48 atoms, 25 k-points, 5 steps) on 16 vCPUs (Intel Xeon), summing to 6.3 min.", "r²SCAN single point, 8 runs: from 29 s (12 atoms, 1,080 k-points) to 3.0 min (48 atoms, 56 k-points, cell with vacuum) on 16 vCPUs, summing to 12 min.", "Together these used 6.6 vCPU-hours.", "These runs were for 4 cuts of its faces together."]}}